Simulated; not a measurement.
{"formula": "KAgO", "space_group": "I4/mmm", "property": "point defect", "of": {"defect": "O vacancy"}, "method": {"name": "DD-RSH-CAM supercell at one k-point, with the atoms held where r²SCAN left them after a search in PBEsol, and corrected for its size", "program": "VASP 6.6.1, with our DFT code for the band gap and the permittivities, and pydefect 0.10.1 for the correction", "known_error": "Seven anion vacancies' levels were 0.2 eV from measured ones on average."}, "notes": ["Charges from +2 to 0 were calculated, in a supercell of 48 atoms whose images lie 10.9 Å apart. There, at one mean-value k-point, away from Γ, VASP relaxed five defect structures with PBEsol, and then, with r²SCAN, the best at each charge that the defect held. A relaxation stops, often at its first step in the second functional, once it is predicted to gain under 4 meV more in the first or 8 meV in the second, and that gain is counted. One that runs out of steps may have up to 50 meV left. The size correction (after Kumagai and Oba) uses a static permittivity of 5.0 to 6.3 by axis.", "In our tests on nine oxides of Zn, Cd or main-group metals, DD-RSH-CAM's gap was always wider than the measured one, by 0.7 eV on average. So this gap may be too wide, and levels may lie nearer one edge or both than is given.", "The remaining notes are on the crystal's structure and ground state.", "r²SCAN puts Cu's and Ag's filled d levels too high, so such a compound's gap is typically 0.8 to 1.5 eV too narrow, and can close."], "caution": "Some of these results are doubtful; see the notes after them.", "values": {"host_band_gap_eV": 4.25, "stable_charges": [1, 0], "further_charges_may_be_stable": true, "transition_levels": [{"charges": "+1/0", "above_valence_band_eV": 1.72, "below_conduction_band_eV": 2.53}]}, "structure": {"cell": {"a": 9.837, "c": 5.447}, "sites": [["K", "8i", 0.3213, 0, 0], ["Ag", "8h", 0.3513, 0.3513, 0], ["O", "8j", 0.2049, 0.5, 0]], "relaxed_in": "r²SCAN", "starting_structure": "a measured one from the Crystallography Open Database"}, "ground_state": {"method": "r²SCAN", "program": "our DFT code", "energy_above_hull_meV_per_atom": 0, "magnetic_order": "none"}, "notes_on_the_results": {"notes": ["VASP then ran DD-RSH-CAM on two of the defect's structures and on the perfect cell, with the atoms held. Those are the states that were stable in r²SCAN or might become so, and the hybrid hasn't tested any other charge. The valence-band top is the perfect cell's highest level, moved by r²SCAN's step from its k-point to the true top, and the gap of 4.3 eV is DD-RSH-CAM's by our DFT code. DD-RSH-CAM's share of exact exchange falls from 100% at short range to 27% at long range, which is the inverse of the crystal's electronic permittivity, and is half way between at 0.4 Å.", "As the Fermi level rises through the gap, the defect's charge goes from +1 to 0. (+1/0) lies 1.72 eV above the valence-band top and 2.53 eV below the conduction-band bottom. No negative state was found to be stable in the gap.", "Counting from the valence-band top, the study from r²SCAN's energies, in HSE06's gap of 2.9 eV, has (+1/0) at 0.71 eV. That puts (+1/0) 2.23 eV below HSE06's conduction-band bottom.", "At a charge of +1, with one unpaired electron and 81% of the atoms' spin on two O and two Ag, its 2 nearest Ag (at first 2.05 Å away) move about 0.05 Å inwards. At a charge of 0, its 2 nearest Ag (at first 2.05 Å away) move about 0.1 Å inwards.", "No run was made at a negative charge, since the search stops where PBEsol shows no level of the defect's own for more electrons, so such a state isn't ruled out."]}, "run_times": {"this_property": ["Our DFT code, r²SCAN DFPT permittivity and Born charges with their ground state (12 atoms, 81 k-points, further k-points of its own for the field's response): 11 s on 16 vCPUs (AMD EPYC).", "Our DFT code, RPA@r²SCAN dielectric matrix at one q-point with its ground state (12 atoms, 3 k-points, 1,099 empty bands, 150 eV screening cutoff): 46 s on 16 vCPUs (Intel Xeon).", "Our DFT code, DD-RSH-CAM single point (12 atoms, 45 k-points): 46 s on 16 vCPUs (Intel Xeon).", "Our DFT code, DD-RSH-CAM's screened stand-in single point with band energies (12 atoms, 45 k-points, bands at 2 k-points): 2.5 min on 16 vCPUs (Intel Xeon).", "Our DFT code, r²SCAN single point (12 atoms, 45 k-points): 5 s on 4 vCPUs (Intel Xeon).", "Our DFT code, HSE06 single point with band energies (12 atoms, 45 k-points, bands at 2 k-points): 47 s on 16 vCPUs (Intel Xeon).", "Our DFT code, r²SCAN single point with band energies (12 atoms, 81 k-points, bands at 4 k-points): 7 s on 4 vCPUs (Intel Xeon).", "Our DFT code, r²SCAN DFPT Γ-point phonons, permittivity and Born charges with their ground state (12 atoms, 81 k-points, further k-points of its own for the field's response): 36 s on 16 vCPUs (AMD EPYC).", "pydefect, finite-size charge corrections, 5 runs: 2 s each on 4 vCPUs (Intel Xeon), summing to 10 s.", "Its runs, timed or not, include those on the perfect crystal, and the semilocal search for the defect's structures."]}}